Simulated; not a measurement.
{"formula": "CdZnTe2", "space_group": "Cm", "property": "surface energy and band edges", "of": {"face": "(1 1 -3)", "terminations": ["CdZnTe2, with CdZnTe2 at 2.23 Å beneath it as cut", "CdZnTe2, with CdZnTe2 at 2.23 Å beneath it as cut"]}, "method": {"name": "r²SCAN+rVV10 on a slab, with HSE06 for the band edges that are marked so", "program": "dft", "known_error": "In our tests on ten faces, ionisation energies were on average 0.4 eV off in HSE06 and 0.8 in r²SCAN, and up to 1.1 and 1.7 too low (MgO), and seven faces' affinities 0.3 and 0.4 eV off on average, and up to 0.9 and 1.2; the surface energy is untested."}, "notes": ["The cut breaks 3.6 Cd–Te (2.80 to 2.82 Å) and 3.6 Zn–Te (2.63 to 2.66 Å) bonds per nm², for the two new faces together.", "The slab's two sides end in the same planes, but their atoms may lie differently, so its energy and stress are their means, and any pair of numbers has one for each.", "The slab is bare and stoichiometric. A learned potential (PET-OMat) chose its cut and starting positions, from which r²SCAN+rVV10 relaxed it, with its middle held. A reconstruction may have been missed.", "The remaining notes are on the crystal's structure and ground state.", "The gap in r²SCAN+rVV10 is typically 20 to 30% too narrow, by our tests.", "With spin–orbit coupling a gap in r²SCAN+rVV10 is usually too narrow, so it needn't be nearer the real one than the gap without."], "structure": {"cell": {"a": 14.74, "b": 4.433, "c": 7.747, "beta": 99.74}, "sites": [["Cd", "2a", 0, 0, 0], ["Cd", "2a", 0.2449, 0, 0.7371], ["Zn", "2a", 0.4938, 0, 0.4858], ["Zn", "2a", 0.7488, 0, 0.2468], ["Te", "2a", 0.1938, 0, 0.0712], ["Te", "2a", 0.4383, 0, 0.7911], ["Te", "2a", 0.6753, 0, 0.5347], ["Te", "2a", 0.9306, 0, 0.3174]], "relaxed_in": "r²SCAN+rVV10", "starting_structure": "a calculated one from the Alexandria database", "slab": {"atoms": 64, "thickness_A": 17.9, "surface_cell": {"a": 7.7, "b": 14.76, "gamma": 79.8}}}, "values": {"mean_surface_energy_J_per_m2": 0.4, "ionisation_energy_eV": [5.42, 5.38], "electron_affinity_eV": [4.03, 3.98], "ionisation_energy_hse06_eV": [5.66, 5.61], "electron_affinity_hse06_eV": [3.82, 3.78], "mean_tensile_surface_stress_averaged_over_directions_N_per_m": 0.2, "outer_atoms_move_out_from_slab_middle_A": [{"Te": {"least": 0.14, "greatest": 0.26}, "Zn": -0.62, "Cd": -0.51}, {"Te": {"least": 0.12, "greatest": 0.29}, "Zn": -0.6, "Cd": -0.55}]}, "ground_state": {"method": "r²SCAN+rVV10", "program": "dft", "energy_above_hull_meV_per_atom": 8, "magnetic_order": "none"}, "notes_on_the_results": {"notes": ["The values leave out spin–orbit coupling, which takes the crystal's gap from 1.40 to 1.15 eV, and can move both band edges."]}, "run_times": {"this_property": ["The learned potential PET-OMat, first guess at the structure, which DFT may not use (8 atoms): 7 s on 4 vCPUs (Intel Xeon).", "The learned potential PET-OMat, screening and relaxations of candidate slabs, 3 runs (at most 128 atoms): from 31 s (1 face) to 2.3 min (15 faces) on 16 vCPUs, summing to 4.5 min.", "r²SCAN+rVV10 relaxation in a fixed cell, 8 runs (cell with vacuum): from 30 s (40 atoms, 4 k-points, 4 steps) to 1.8 min (64 atoms, 4 k-points, 6 steps) on 16 vCPUs (AMD EPYC), summing to 9.8 min.", "r²SCAN+rVV10 single point, 14 runs (cell with vacuum): from 13 s (40 atoms, 2 k-points) to 76 s (64 atoms, 5 k-points) on 16 vCPUs, summing to 10 min.", "r²SCAN+rVV10 single point, 4 runs: from 13 s (8 atoms, 55 k-points) to 34 s (40 atoms, 2 k-points, cell with vacuum) on 4 vCPUs (AMD EPYC), summing to 77 s.", "r²SCAN+rVV10 single point with band energies, 4 runs (64 atoms, cell with vacuum): from 2.9 min to 3.7 min (both of those: 6 k-points, bands at 17 k-points) on 16 vCPUs, summing to 13 min.", "r²SCAN+rVV10 single point with band energies, 2 runs (8 atoms, bands at 1 k-point): 7 s (36 k-points) and 15 s (72 k-points) on 4 vCPUs (AMD EPYC).", "HSE06 single point (8 atoms, 72 k-points): 25 s on 16 vCPUs (AMD EPYC).", "HSE06 single point, 4 runs (40 atoms, cell with vacuum): from 15 min (2 k-points) to 34 min (3 k-points) on 16 vCPUs (AMD EPYC), summing to 94 min.", "Together these used 35 vCPU-hours.", "These runs were for 4 cuts of its faces together."]}}